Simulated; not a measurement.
{"formula": "RbK2Hg2Br7", "space_group": "I4/mmm", "property": "orbital make-up of the electronic states", "method": {"name": "r²SCAN+rVV10, with Löwdin's projections of the states", "program": "our DFT code", "known_error": "In our tests on 61 crystals, our DFT code and VASP agreed within 0.05 eV on a centre and 1 point on a share nine times in ten, but another choice of orbitals often changes a share by 10 to 60% of itself, and typically moves a centre by 0.1 eV, or by 0.3 for an early metal's d and 0.7 for a metal's p."}, "notes": ["Our DFT code projects the states on free atoms' orbitals, made orthogonal by Löwdin's method, and our own script averages over energy, so counts and shares are approximate.", "A shell's centre is the mean energy of the middle 80% of its filled states, over all its element's atoms, and its marks are the means around their 10% and 90% points. Its count includes its share of the bonds, so a formally empty shell has one too.", "Energies are from the valence-band top, and states are counted down to −17 eV. A shell may have gaps between its marks, so its centre is a mean and needn't be a level. Weight in a distant band can pull a mark far out, and the centre too.", "The shares of the highest filled and the lowest empty state are means over any states that are degenerate with them. Those within 0.3 eV can differ, since a flatter band nearby can outweigh that state.", "These states are calculated without spin–orbit coupling, which would split Br 4p, Hg 5d and Rb 4p."], "caution": "Some of these results are doubtful; see the notes after them.", "structure": {"cell": {"a": 5.546, "c": 26.767}, "sites": [["Rb", "2a", 0, 0, 0], ["K", "4e", 0, 0, 0.1747], ["Hg", "4e", 0, 0, 0.3949], ["Br", "2b", 0, 0, 0.5], ["Br", "4e", 0, 0, 0.2948], ["Br", "8g", 0, 0.5, 0.0974]], "relaxed_in": "r²SCAN+rVV10", "starting_structure": "a calculated one from the Alexandria database"}, "values": {"filled_shells": {"Rb 4p": {"electrons_per_atom": 6.0, "centre_eV": -9.96, "lower_mark_eV": -10.0, "upper_mark_eV": -9.9}, "K 3p": {"electrons_per_atom": 6.0, "centre_eV": -12.88, "lower_mark_eV": -12.9, "upper_mark_eV": -12.8}, "Hg 5d": {"electrons_per_atom": 10.0, "centre_eV": -6.05, "lower_mark_eV": -6.5, "upper_mark_eV": -4.8}, "Br 4p": {"electrons_per_atom": 5.6, "centre_eV": -1.67, "lower_mark_eV": -3.9, "upper_mark_eV": -0.7}}, "shares_within_0.3_eV_of_the_valence_band_top_percent": {"Br 4p": 85, "Hg 5d": 14, "the rest": 1}, "shares_within_0.3_eV_of_the_conduction_band_bottom_percent": {"Br 4p": 34, "Hg 5d": 1, "the rest": 65}, "shares_of_the_highest_filled_state_percent": {"Br 4p": 84, "Hg 5d": 16}, "shares_of_the_lowest_empty_state_percent": {"Br 4p": 32, "Hg 5d": 1, "the rest": 66}}, "ground_state": {"method": "r²SCAN+rVV10", "program": "our DFT code", "energy_above_hull_meV_per_atom": 58, "magnetic_order": "none"}, "notes_on_the_results": {"notes": ["The highest energy at which Rb 4p holds most of the states is −9.92 eV, and the next band begins 3.15 eV above that. The highest energy at which K 3p holds most of the states is −12.82 eV, and the next band begins 2.80 eV above that.", "The rest of the states lies in shells that aren't named, such as most elements' outer s, or in no orbital, as between the atoms. At the conduction-band bottom it is so large that the named shells are a poor description. Most metals' empty p shells aren't projected on, so their neighbours' counts and shares take in part of that weight.", "The remaining notes are on the crystal's structure and ground state.", "The crystal's relaxation began in space group C2/m with 12 atoms in the primitive cell, and ended within 0.03 Å of the higher symmetry of space group I4/mmm.", "In r²SCAN+rVV10, a gap as narrow as this crystal's is often half the real one, or less."]}, "run_times": {"this_property": ["Our DFT code, r²SCAN+rVV10 single point with density of states (12 atoms, 108 k-points, 500-point k-mesh for the density of states): 45 s on 16 vCPUs (Intel Xeon)."]}}